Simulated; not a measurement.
{"formula": "Pd2PtSe6", "space_group": "C2/m", "property": "Bader charges", "method": {"name": "r²SCAN+rVV10, with Bader's analysis of the density", "program": "our DFT code", "known_error": "In our tests on over 100 crystals, our DFT code's and VASP's mean charges of an element differed by 0.01 e in the median, and by about 0.3 e at most, in perchlorates, where our DFT code's match a calculation with all the electrons."}, "notes": ["Sites are numbered by element in the order of the structure's list, and are given only where an element's atoms differ by 0.05 e or more.", "A Bader charge is not an oxidation state: in a salt it's usually smaller, and in an alloy it also counts how the atoms share the space.", "Our own script averages the atoms' charges, and gives any maximum of the density on a bond between two like atoms of a non-metal or metalloid to those atoms.", "Electrons between the atoms, as in an electride, count as an atom's unless the density has a maximum there.", "The values leave out spin–orbit coupling."], "caution": "The crystal's structure or ground state is in some doubt; see the notes after the results.", "values": {"mean_charges_e": {"Pd": 0.32, "Pt": 0.18, "Se": -0.14}, "charges_of_unlike_sites_e": {"Se1": -0.14, "Se2": -0.16, "Se3": -0.11}, "mean_basin_volumes_Å3": {"Pd": 15.4, "Pt": 17.5, "Se": 25.4}}, "structure": {"cell": {"a": 11.607, "b": 3.682, "c": 10.236, "beta": 113.29}, "sites": [["Pd", "4i", 0.333, 0, 0.6666], ["Pt", "2a", 0, 0, 0], ["Se", "4i", 0.0076, 0, 0.2479], ["Se", "4i", 0.3258, 0, 0.4188], ["Se", "4i", 0.3411, 0, 0.9155]], "relaxed_in": "r²SCAN+rVV10", "starting_structure": "a calculated one from the Alexandria database"}, "ground_state": {"method": "r²SCAN+rVV10", "program": "our DFT code", "energy_above_hull_meV_per_atom": 30, "magnetic_order": "none"}, "notes_on_the_results": {"notes": ["The remaining notes are on the crystal's structure and ground state.", "The ground state's bands, in r²SCAN+rVV10, touch or overlap only slightly, and that functional can close a real gap.", "Spin–orbit coupling takes the ground state's density of states at the Fermi level from 0.11 to 0.15 per eV per atom."]}, "run_times": {"this_property": ["Our DFT code, r²SCAN+rVV10 single point with Bader charges (9 atoms, 432 k-points): 20 s on 16 vCPUs (AMD EPYC)."]}}